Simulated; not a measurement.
{"formula": "Ba2PrRuO6", "space_group": "C2/m", "property": "dielectric response", "method": {"name": "r²SCAN finite displacements for the vibrations and the Born charges, by forces and Berry phases, and HSE06 perturbation theory for the electronic permittivity, at 0 K, in its magnetic order and averaged over that order's domains", "program": "our DFT code", "known_error": "In our tests of this method on magnetic insulators in which HSE06 gave a value, most of them with a U, the electronic permittivity was typically 5% from the measured one (12 crystals, whose mean errors reached 10%), and the static one typically 7% (15, many measured at room temperature, whose mean errors reached 21%), but no tested crystal had 4f in the core or had a moment on a 4d or 5d metal."}, "notes": ["The indices and the reflectance, at normal incidence, hold well below the gap and above the vibrations, and the polarisability is by Clausius and Mossotti's relation. A single permittivity is a mean over directions, and the single index and the reflectance follow from the mean electronic permittivity. The principal indices are listed lowest first, and the birefringence is their spread.", "Tensors have x along a and y in the plane of a and b, and a Born tensor is that of the atom at its site's listed position, with a row for each direction of the field. An element's sites are numbered in the structure's order.", "The listed frequencies are harmonic, at Γ and transverse, with each degenerate set given once. Stability away from Γ wasn't calculated.", "The remaining notes are on the crystal's structure and ground state.", "Pr is calculated as trivalent, with its 4f electrons held in the core, so their moment and levels are left out. Its PAW file is pslibrary's, regenerated with an added f projector that was set by agreement with VASP.", "Pr's filled 4f level can really lie above the anions' bands, and narrow the gap greatly.", "r²SCAN can choose the wrong magnetic order, or give one to a crystal that really has none."], "caution": "Some of these results are doubtful; see the notes after them.", "values": {"static_permittivity": 27.4, "electronic_permittivity": 5.04, "ionic_permittivity": 22.4, "refractive_index": 2.25, "principal_refractive_indices": [2.24, 2.245, 2.252], "birefringence": 0.012, "reflectance_below_the_gap": 0.147, "electronic_polarisability_Å3_per_formula_unit": 21.3, "static_permittivity_tensor": [[27.5, 0, 1.3], [0, 29.1, 0], [1.3, 0, 25.6]], "electronic_permittivity_tensor": [[5.03, 0, -0.02], [0, 5.04, 0], [-0.02, 0, 5.06]], "born_charges_e": [{"site": "Ba", "mean": 2.7, "tensor": [[2.68, 0, 0], [0, 2.69, 0], [-0.1, 0, 2.72]]}, {"site": "Pr", "mean": 5.55, "tensor": [[5.54, 0, -0.47], [0, 5.46, 0], [0.41, 0, 5.67]]}, {"site": "Ru", "mean": 6.23, "tensor": [[6.28, 0, 0.08], [0, 6.21, 0], [-0.02, 0, 6.2]]}, {"site": "O1", "mean": -2.87, "tensor": [[-3.7, 0, -1.52], [0, -1.72, 0], [-1.62, 0, -3.19]]}, {"site": "O2", "mean": -2.86, "tensor": [[-2.45, 1.05, 0.86], [1.04, -3.4, -1.26], [0.76, -1.21, -2.73]]}], "infrared_active_frequencies_cm-1": [99, 103, 113, 181, 182, 189, 234, 241, 267, 340, 343, 347, 503, 506, 514], "permittivity_that_each_adds": [3.6, 3.02, 1.92, 2.84, 2.55, 2.88, 0.03, 0.05, 0.03, 0.66, 0.71, 0.8, 1.11, 1.12, 1.03], "other_optical_frequencies_cm-1": [49, 56, 96, 96, 101, 142, 347, 353, 360, 554, 557, 752], "highest_polar_longitudinal_frequency_cm-1": 706}, "structure": {"cell": {"a": 10.431, "b": 6.018, "c": 6.075, "beta": 125.27}, "sites": [["Ba", "4i", 0.2482, 0, 0.7453], ["Pr", "2a", 0, 0, 0], ["Ru", "2d", 0, 0.5, 0.5], ["O", "4i", 0.2731, 0, 0.2229], ["O", "8j", 0.0266, 0.2706, 0.3007]], "relaxed_in": "r²SCAN", "starting_structure": "a calculated one from the Materials Project"}, "ground_state": {"method": "r²SCAN", "program": "our DFT code", "energy_above_hull_meV_per_atom": 0, "magnetic_order_without_4f_moments": "antiferromagnetic"}, "notes_on_the_results": {"notes": ["Perturbation theory here doesn't take r²SCAN with spin, so the electronic permittivity is HSE06's, on the same structure. The field's k-mesh was a little too coarse. So HSE06's response is corrected by half of the change that PBEsol+U shows from that mesh to a converged one, since HSE06's electronic permittivity changed by about that share in our tests. Uncorrected, the mean electronic permittivity is 4.99.", "Of the 22.4 that the ions add to the mean permittivity, 3.60 comes from the vibration at 99 cm⁻¹ (kinetic energy 54% Ba, 21% O, 14% Ru and 11% Pr), 3.02 from that at 103 cm⁻¹ (54% Ba, 19% O, 15% Ru and 12% Pr) and 2.88 from that at 189 cm⁻¹ (58% Pr and 32% O). The polar vibrations' mean frequency, weighted by what each adds and taken over inverse squares, is 144 cm⁻¹.", "The lowest optical vibration's kinetic energy is 100% O, and the highest one's 100% O.", "Where the gap without exact exchange is narrow or closed, as it is here, HSE06's electronic permittivity can be far off.", "The structure's symmetry forbids piezoelectricity.", "For comparison, the crystal was relaxed again and calculated wholly in PBEsol, with a U of 3.5 eV on Ru. Its volume there is 2.1% smaller. Its gap on the k-mesh is then 1.20 eV. That gives a mean electronic permittivity of 6.17 and a static one of 28.0, with the lowest vibration at 53 cm⁻¹. That relaxation, and any run in PBEsol with phonons or Berry phases, count in this record's times, but not in its values.", "The remaining notes are on the crystal's structure and ground state.", "Without a U, the gap in r²SCAN of a compound with moments on an open d shell can be several times too narrow.", "The ground state leaves out spin–orbit coupling, which is strong on Ru, and can change or remove the moments, and with them the order and any gap."]}, "run_times": {"this_property": ["Our DFT code, r²SCAN finite-difference Γ-point phonons with their ground state (20 atoms, 72 k-points, spin-polarised): 35 min on 16 vCPUs (AMD EPYC).", "Our DFT code, r²SCAN single point with Berry-phase polarisation, 31 runs (20 atoms, 180 k-points, spin-polarised): 18 to 75 s each on 16 vCPUs, summing to 24 min.", "Our DFT code, HSE06 single point (20 atoms, 24 k-points, spin-polarised): 5.5 min on 16 vCPUs (Intel Xeon).", "Our DFT code, HSE06 DFPT permittivity and Born charges with their ground state (20 atoms, 24 k-points, spin-polarised): 26 min on 32 vCPUs (Intel Xeon).", "Our DFT code, PBEsol+U single point (20 atoms, 36 k-points, spin-polarised): 26 s on 4 vCPUs (AMD EPYC).", "Our DFT code, PBEsol+U single point, 2 runs (20 atoms, spin-polarised): 22 s (108 k-points) and 22 s (120 k-points) on 16 vCPUs (AMD EPYC).", "Our DFT code, PBEsol+U single point with band energies, 4 runs (20 atoms, spin-polarised): from 23 s (108 k-points, bands at 30 k-points) to 56 s (108 k-points, bands at 131 k-points) on 16 vCPUs, summing to 2.2 min.", "Our DFT code, PBEsol+U DFPT permittivity and Born charges with their ground state (20 atoms, 24 k-points, spin-polarised): 1.9 min on 16 vCPUs (AMD EPYC).", "Our DFT code, PBEsol+U DFPT permittivity and Born charges with their ground state (20 atoms, 72 k-points, 288-point k-mesh for the field's response in a reduced basis, spin-polarised): 4.7 min on 32 vCPUs (Intel Xeon).", "Our DFT code, PBEsol+U relaxation (20 atoms, 36 k-points, spin-polarised, 7 steps): 48 s on 16 vCPUs (AMD EPYC).", "Our DFT code, PBEsol+U DFPT Γ-point phonons, permittivity and Born charges with their ground state (20 atoms, 72 k-points, 480-point k-mesh for the field's response in a reduced basis, spin-polarised): 17 min on 32 vCPUs (Intel Xeon).", "Together these used 44 vCPU-hours."]}}